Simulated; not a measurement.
{"formula": "Ca3GeO", "space_group": "Pnma", "property": "Bader charges", "method": {"name": "r²SCAN, with Bader's analysis of the density", "program": "our DFT code", "known_error": "In our tests on over 100 crystals, our DFT code's and VASP's mean charges of an element differed by 0.01 e in the median, and by about 0.3 e at most, in perchlorates, where our DFT code's match a calculation with all the electrons."}, "notes": ["A Bader charge is not an oxidation state: in a salt it's usually smaller, and in an alloy it also counts how the atoms share the space.", "Our own script averages the atoms' charges, and gives any maximum of the density on a bond between two like atoms of a non-metal or metalloid to those atoms."], "caution": "The crystal's structure or ground state is in some doubt; see the notes after the results.", "structure": {"cell": {"a": 6.649, "b": 9.413, "c": 6.669}, "sites": [["Ca", "4c", 0.002, 0.25, 0.0383], ["Ca", "8d", 0.2351, 0.0195, 0.7351], ["Ge", "4c", 0.4933, 0.25, 0.9989], ["O", "4a", 0, 0, 0]], "relaxed_in": "r²SCAN", "starting_structure": "a calculated one from the Alexandria database"}, "values": {"mean_charges_e": {"Ca": 1.37, "Ge": -2.54, "O": -1.56}, "mean_basin_volumes_Å3": {"Ca": 14.2, "Ge": 46.4, "O": 15.4}}, "ground_state": {"method": "r²SCAN", "program": "our DFT code", "energy_above_hull_meV_per_atom": 0, "magnetic_order": "none"}, "notes_on_the_results": {"notes": ["The remaining notes are on the crystal's structure and ground state.", "In r²SCAN, a gap as narrow as this crystal's is often half the real one, or less."]}, "run_times": {"this_property": ["Our DFT code, r²SCAN single point with Bader charges (20 atoms, 96 k-points): 35 s on 4 vCPUs (AMD EPYC)."]}}